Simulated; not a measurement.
{"formula": "Tl2CeCu2Se4", "space_group": "C2/m", "property": "relaxed structure and formation energy", "method": {"name": "r²SCAN+rVV10", "program": "our DFT code", "known_error": "On compounds with a large volume per atom in our tests, it missed measured formation enthalpies by 0.06 eV per atom and volumes by 1.7% on average. Its competing phases and elements may have used any of our builds. Put on one zero, their energies agreed within 0.13 meV per atom in nine of ten, but about one magnetic run in fifty ended in another state."}, "notes": ["A learned potential took the relaxation's first steps, and DFT finished it. No distortion of lower symmetry was looked for, except any that an order of spins or orbitals brings, so the crystal may be unstable against one.", "The values with spin–orbit coupling rest on a further run, with no atom moved. All the others leave it out. In our tests on six compounds, our DFT code and VASP differed by 0.01 eV per atom on average in the coupling's effect on the formation energy.", "The hull is built from a list of measured and predicted phases of these elements, in the same method. Most of those were relaxed by a learned potential and then loosely by DFT, which in a few left the potential's cell as it was.", "In our tests the cohesive energies of 22 transition metals missed by 0.4 eV per atom on average, and a compound carries its elements' errors in proportion.", "Without spin–orbit coupling, which lowers free atoms of Tl, Pb, Bi and Po, the cohesive energy is too high.", "A label such as Se1 counts that element's sites, in the structure's order.", "The formation energy is relative to hcp Tl, fcc Ce, fcc Cu and trigonal Se.", "Our list of phases has no other structure of this formula, so none was compared.", "r²SCAN leaves the 4f electron of trivalent Ce at the Fermi level, which can make an insulator a metal. A partly filled 4f shell has several states in r²SCAN, and a calculation can end in one that is up to 0.1 eV per atom above the lowest.", "r²SCAN+rVV10 puts Cu's and Ag's filled d levels too high, so such a compound's gap is typically 0.6 to 1.1 eV too narrow, and can close.", "With spin–orbit coupling a gap in r²SCAN+rVV10 is usually too narrow, so it needn't be nearer the real one than the gap without."], "caution": "Some of these results are doubtful; see the notes after them.", "values": {"formation_energy_eV_per_atom": -0.887, "energy_above_hull_meV_per_atom": 0, "cohesive_energy_eV_per_atom": 4.01, "band_gap_eV": 0.33, "gap_is_direct": false, "least_direct_gap_eV": 0.38, "density_g_per_cm3": 7.41, "volume_Å3_per_atom": 24.7, "magnetic_order": "none", "formation_energy_with_spin_orbit_eV_per_atom": -0.856, "band_gap_with_spin_orbit_eV": 0.22, "least_direct_gap_with_spin_orbit_eV": 0.33, "dimensions_of_bonding": 3, "is_polar": false, "nearest_neighbours_Å": {"Cu–Se": 2.44, "Ce–Se": 2.85, "Tl–Se": 3.24}, "neighbours": {"Tl": "7 Se at 3.24 to 3.53 Å", "Ce": "6 Se (2 at 2.85 and 4 at 2.86 Å) and 4 Cu at 3.40 Å [CeSe₆ octahedron]", "Cu": "4 Se (1 at 2.44 and 3 at 2.48 Å), 2 Cu at 2.80 Å and 2 Ce at 3.40 Å [CuSe₄ tetrahedron, angles 105 to 111°]", "Se1": "3 Cu at 2.48 Å, 1 Ce at 2.85 Å and 3 Tl (2 at 3.24 and 1 at 3.46 Å)", "Se2": "1 Cu at 2.44 Å, 2 Ce at 2.86 Å and 4 Tl (2 at 3.32 and 2 at 3.53 Å)"}, "shortest_distances_of_other_pairs_Å": {"Tl–Cu": 3.6, "Tl–Tl": 3.86}, "lowest_mixture_of_other_formulas": [{"formula": "TlCeCuSe3", "space_group": "Cmcm", "share_of_atoms": 0.667, "formation_energy_eV_per_atom": -1.161, "structure_is_by_analogy": true}, {"formula": "TlCu2Se2", "space_group": "I4/mmm", "share_of_atoms": 0.185, "formation_energy_eV_per_atom": -0.312, "structure_is_from": "the Materials Project"}, {"formula": "Tl2Se", "space_group": "P3", "share_of_atoms": 0.111, "formation_energy_eV_per_atom": -0.424, "structure_is_by_analogy": true}, {"formula": "Cu", "share_of_atoms": 0.037}], "energy_above_that_mixture_meV_per_atom": -8}, "structure": {"cell": {"a": 14.756, "b": 4.064, "c": 7.856, "beta": 109.3}, "sites": [["Tl", "4i", 0.1383, 0, 0.5672], ["Ce", "2a", 0, 0, 0], ["Cu", "4i", 0.3168, 0, 0.0096], ["Se", "4i", 0.2022, 0, 0.1808], ["Se", "4i", 0.4756, 0, 0.238]], "relaxed_in": "r²SCAN+rVV10", "before_relaxation": {"source": "a calculated one from the Alexandria database", "space_group": "C2/m", "cell": {"a": 14.944, "b": 4.12, "c": 8.023, "beta": 109.02}, "sites": [["Tl", "4i", 0.1384, 0, 0.577], ["Ce", "2a", 0, 0, 0], ["Cu", "4i", 0.3174, 0, 0.0098], ["Se", "4i", 0.201, 0, 0.1779], ["Se", "4i", 0.4758, 0, 0.234]]}}, "notes_on_the_results": {"notes": ["With a gap as narrow as this crystal's, r²SCAN+rVV10 can put the wrong valley lowest, as it does in Ge.", "Through its 7 Se, Tl shares faces with 3 Tl and 1 Ce, edges with 4 Tl, 1 Ce and 3 Cu, and corners with 6 Ce and 7 Cu. Through its 6 Se, Ce shares faces with 2 Tl, edges with 2 Tl, 2 Ce and 4 Cu, and corners with 12 Tl and 2 Cu. Through its 4 Se, Cu shares edges with 3 Tl, 2 Ce and 2 Cu, and corners with 7 Tl, 1 Ce and 2 Cu (Cu–Se–Cu 110°).", "The relaxed crystal is itself among the listed phases, one from Alexandria.", "No lower state came from starting with parallel or opposed spins.", "The band gap is indirect, from Γ to a point near k = (0.93, 0.44, 0). The least direct gap lies at Γ. Here k is in the reciprocal axes of the conventional cell.", "Spin–orbit coupling changes the gap by at most a third, and on average narrows the direct gaps by under a third of the least one, so the bands are taken not to be inverted by it.", "Its Ce comes out tetravalent, with no moment, which is doubtful in a compound without N, O, F or Cl: in our tests Ce was trivalent in all 30 such compounds that had a gap and a measured structure, though most of their formulas ask for that. So the real crystal, if it exists, may have moments on Ce, and then a narrower gap or none, whatever the method's usual error."]}, "run_times": {"relaxation_and_ground_state": ["The learned potential PET-MAD, first guess at the structure, which DFT may not use (9 atoms): 15 s on 4 vCPUs (AMD EPYC).", "Our DFT code, r²SCAN+rVV10 single point, 10 runs (9 atoms): from 9 s (72 k-points, light settings) to 45 s (192 k-points) on 4 vCPUs, summing to 2.7 min.", "Our DFT code, r²SCAN+rVV10 single point, 5 runs (18 atoms, spin-polarised, light settings): from 8 s (32 k-points) to 12 s (36 k-points) on 16 vCPUs, summing to 49 s.", "Our DFT code, r²SCAN+rVV10 relaxation, 2 runs (9 atoms): 9 s (200 k-points, 2 steps) and 15 s (96 k-points, 7 steps) on 16 vCPUs.", "Our DFT code, r²SCAN+rVV10 single point with band energies (9 atoms, 108 k-points, bands at 179 k-points): 28 s on 16 vCPUs (Intel Xeon).", "Our DFT code, r²SCAN+rVV10 single point with band energies (9 atoms, 108 k-points, bands at 13 k-points): 14 s on 4 vCPUs (AMD EPYC).", "Our DFT code, r²SCAN+rVV10+SOC single point with band energies, 2 runs (9 atoms, 60 k-points): 12 s (bands at 11 k-points) and 12 s (with a search for the band edges over many further k-points) on 16 vCPUs (AMD EPYC).", "Together these used 46 vCPU-minutes."]}}